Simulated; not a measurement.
{"formula": "Li2Y2Ge3", "space_group": "Cmcm", "property": "orbital make-up of the electronic states", "method": {"name": "r²SCAN, with Löwdin's projections of the states", "program": "our DFT code", "known_error": "In our tests on 61 crystals, our DFT code and VASP agreed within 0.05 eV on a centre and 1 point on a share nine times in ten, but another choice of orbitals often changes a share by 10 to 60% of itself, and typically moves a centre by 0.1 eV, or by 0.3 for an early metal's d and 0.7 for a metal's p."}, "notes": ["Our DFT code projects the states on free atoms' orbitals, made orthogonal by Löwdin's method, and our own script averages over energy, so counts and shares are approximate.", "A shell's centre is the mean energy of the middle 80% of its filled states, over all its element's atoms, and its marks are the means around their 10% and 90% points. Its count includes its share of the bonds, so a formally empty shell has one too.", "Energies are from the Fermi level, and states are counted down to −17 eV. A shell may have gaps between its marks, so its centre is a mean and needn't be a level. Weight in a distant band can pull a mark far out, and the centre too.", "Densities of states are of both spins, and are converged to about 5%, except beside narrow peaks and in dips. Those at the Fermi level are averaged over about 0.1 eV, so beside a steep edge they take in its tail.", "The rest of the states lies in shells that aren't named, such as most elements' outer s, or in no orbital, as between the atoms. Most metals' empty p shells aren't projected on, so their neighbours' counts and shares take in part of that weight.", "The d shell of Y is wide enough to take in part of the neighbours' states, so its weight in the filled states and at the Fermi level can be too high."], "values": {"filled_shells": {"Y 4d": {"electrons_per_atom": 2.1, "centre_eV": -2.43, "lower_mark_eV": -7.6, "upper_mark_eV": -0.6}, "Ge 4s": {"electrons_per_atom": 1.4, "centre_eV": -8.73, "lower_mark_eV": -11.3, "upper_mark_eV": -5.4}, "Ge 4p": {"electrons_per_atom": 3.2, "centre_eV": -2.63, "lower_mark_eV": -5.7, "upper_mark_eV": -1.1}}, "states_at_the_fermi_level_per_eV_per_atom": 0.2, "mean_states_per_eV_per_atom_in_ranges_from_the_fermi_level": {"−1.5 to 0 eV": 0.36, "−0.3 to 0 eV": 0.15, "0 to 0.3 eV": 0.22, "0 to 1.5 eV": 0.31}, "shares_at_the_fermi_level_percent": {"Y 4d": 52, "Ge 4p": 38, "Ge 4s": 2, "the rest": 7}, "states_at_the_fermi_level_per_eV_per_atom_of_its_element": {"Y 4d": 0.37, "Ge 4s": 0.012, "Ge 4p": 0.18}}, "structure": {"cell": {"a": 4.311, "b": 18.269, "c": 6.793}, "sites": [["Li", "8f", 0, 0.1924, 0.0613], ["Y", "4c", 0, 0.3437, 0.25], ["Y", "4c", 0, 0.5537, 0.25], ["Ge", "4c", 0, 0.7213, 0.25], ["Ge", "8f", 0, 0.063, 0.5648]], "relaxed_in": "r²SCAN", "starting_structure": "a calculated one, made by putting other elements into a structure from the Materials Project or the Crystallography Open Database and relaxing it with the learned potential PET-OMat"}, "ground_state": {"method": "r²SCAN", "program": "our DFT code", "energy_above_hull_meV_per_atom": 0, "magnetic_order": "none"}, "notes_on_the_results": {"notes": ["Within 1.5 eV of the Fermi level the density of states, per eV and atom and averaged over about 0.1 eV, is highest (0.90) at −1.45 eV. It stays above half of that from −2.23 to −1.12 eV, which reaches beyond those 1.5 eV. Within 1.5 eV of the Fermi level it is lowest (0.13) at −0.20 eV."]}, "run_times": {"this_property": ["Our DFT code, r²SCAN single point with density of states (14 atoms, 486 k-points, 2,560-point k-mesh for the density of states): 65 s on 16 vCPUs (Intel Xeon)."]}}